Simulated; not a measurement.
{"formula": "V6IrAu", "space_group": "Pm-3", "property": "magnetic ground state among collinear orders", "method": {"name": "r²SCAN", "program": "dft", "known_error": "On metals of V to Ni other than oxides and halides in our tests, it told rightly whether a magnet has a net moment or is an antiferromagnet in 82 of 96, made strong magnets' net moments 14% too large on average, and gave moments to 13 of 22 that have no magnetic order. Its competing phases and elements may have used any of our builds. Put on one zero, their energies agreed within 0.13 meV per atom in nine of ten, but about one magnetic run in fifty ended in another state."}, "notes": ["The moments are spins alone, and a site's is that within a sphere whose radius is about 0.4 of its atom's shortest bond.", "The values with spin–orbit coupling rest on a further run, with no atom moved and the spins started along c. All the others leave it out.", "Plain r²SCAN's moments in the antiferromagnetic metals that we tested were about right where the measured ones are large, but 1 to 2 μB too high where those are about 2 μB or less. Plain r²SCAN also gives moments, small or large, to many metals that have no magnetic order."], "caution": "Some of these results are doubtful; see the notes after them.", "values": {"magnetic_order": "antiferromagnetic", "kind_of_order_is_decided_in_this_method": false, "net_moment_μB_per_formula_unit": 0.0, "site_moments_μB": {"V": [0.47, -0.47]}, "with_spin_orbit": {"sizes_of_spin_moments_μB": {"V": 0.45}}, "without_it_on_the_same_k_points": {"sizes_of_spin_moments_μB": {"V": 0.47}}, "list_of_orders": [{"order": "the ground state's order (spins opposed in all of the V–V pairs at 2.33 Å and half at 2.94 Å)", "energy_meV_per_magnetic_atom": -3.2}, {"order": "spins opposed in all of the V–V pairs at 2.33 Å (0.7 μB on only 1/3 of the V)", "energy_meV_per_magnetic_atom": -2.6}, {"order": "no moments", "energy_meV_per_magnetic_atom": 0}]}, "structure": {"cell": {"a": 4.803}, "sites": [["V", "6f", 0.2436, 0, 0.5], ["Ir", "1a", 0, 0, 0], ["Au", "1b", 0.5, 0.5, 0.5]], "relaxed_in": "r²SCAN", "starting_structure": "a calculated one, made by putting other elements into a structure from the Materials Project or the Crystallography Open Database and relaxing it with the learned potential PET-OMat"}, "ground_state": {"method": "r²SCAN", "program": "dft", "energy_above_hull_meV_per_atom": 28}, "notes_on_the_results": {"notes": ["By their coarse meshes of k-points, the list's energies can be several meV off.", "The magnetic order is undecided, since the lowest states are too close to rank with confidence. The values are for one of them. Spins are opposed in all of the V–V pairs at 2.34 Å and in all at 2.46 Å. The spins form alternating (111) layers, 1.4 Å apart. DFT often gives a metal weak moments that the real one lacks, so this one's may not be real.", "This is the lowest state found from 11 collinear starts. The list's distances and energies, per V, are from rougher runs with fewer k-points, on the structure relaxed from parallel spins. With the two compared states relaxed and with the full k-points, this state lies 3.4 meV per V below the state without moments."]}}